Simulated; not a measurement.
{"material": "amorphous Si₉₄La₆ oxynitride with 70% N", "family": "silicate glasses and oxynitrides", "design": {"base": "Si", "second": "La", "second_percent": 6, "third": null, "third_percent": 0, "fourth": null, "fourth_percent": 0, "nitrogen": 70}, "nominal_atomic_percent": {"La": 2.44, "N": 41.54, "O": 17.8, "Si": 38.22}, "method": "One cell of this glass, which learned potentials quenched from the melt and DFT then relaxed. One cell's values scatter about the glass's. Springs kept the hot anions from pairing. So fast a quench leaves more disorder than a real glass has, and the composition may really crystallise or unmix. VASP then calculated the cells in r²SCAN+rVV10 at one k-point, without spin. A cell counts as relaxed if no force is over 0.15 eV/Å. A learned potential proposes how the ions follow a strain or a field, and directions in which it slides are pinned. That can leave one cell's modulus a fifth too high. The moduli are Voigt's averages, an upper bound. Neighbours are counted within 1.32 times the cation's usual distance to its three nearest anions, and their means are over the cations. The mean bond length averages each kind of bond's median. The formation energy is from the elements' crystals and molecules, whose runs had their own cutoff and k-meshes, with no correction. The electrons' responses are plain r²SCAN's. The spectrum is of independent electrons on a finer mesh, with the empty bands raised by HSE06's shift. Tauc's line is fitted where α is 30,000 to 200,000 per cm, and no gap is given where it ends well below the cells' lowest transitions. The index is at 633 nm, from ε∞ in a finite field, with that spectrum's dispersion.", "check_against_measurements": {"summary": "Against measurements on dense films and bulk glasses of oxides and oxynitrides, this method's mean error, and its root-mean-square error in a change, were: density 1% low and 5% (45 cases); Young's modulus 18% low and 21% (29 cases); index 1% high and 3% (34 cases); dielectric constant κ 3% low and 37% (76 cases); Tauc gap 13% low and 23% (31 cases, and 1 with no value). Over amorphous materials of all sorts, they were 1% high and 2% for 50 bond lengths, and 1% high and 13% for 53 coordination numbers. No formation energy or thermal conductivity was compared.", "properties": {"density": {"bar": "met", "least_change_taken_as_resolved": "12%"}, "Young's modulus": {"bar": "missed, with an error in a change of 21% (23% among films), against a bar of 11% and 64% for predicting no change", "least_change_taken_as_resolved": "26%"}, "refractive index": {"bar": "missed, with an error in a change of 4.1% among films, against a bar of 3.5% and 19% for predicting no change", "least_change_taken_as_resolved": "7%"}, "dielectric constant κ": {"bar": "missed, with an error in a change of 37% (45% among films), against a bar of 15% and 90% for predicting no change", "least_change_taken_as_resolved": "45%"}, "Tauc gap": {"bar": "missed, with an error in a change of 23%, against a bar of 9% and 39% for predicting no change", "least_change_taken_as_resolved": "26%"}, "mean bond length": {"bar": "missed, with an error in a change of 2.7% among films, against a bar of 2% and 22% for predicting no change", "least_change_taken_as_resolved": "4%"}, "mean coordination number": {"bar": "missed, with an error in a change of 13% (15% among films), against a bar of 10% and 69% for predicting no change", "least_change_taken_as_resolved": "17%"}}}, "atoms_in_the_cell": {"La": 3, "N": 43, "O": 18, "Si": 39}, "density_g_per_cm3": 3.29, "youngs_modulus_gpa": 190.315, "mean_coordination": 4.262, "mean_bond_length_angstrom": 1.834, "formation_energy_ev_per_atom": -1.642, "static_dielectric_constant": 8.386, "refractive_index": 1.93, "tauc_gap_ev": 5.017, "bulk_modulus_gpa": 134.409, "shear_modulus_gpa": 75.282, "electronic_dielectric_constant": 3.64, "hse06_gap_between_levels_at_gamma_ev": 4.711, "failures": [], "structure_from_the_learned_potential": {"cubic_cell_side_angstrom": 10.67, "positions_angstrom": {"La": [[7.126, 6.824, 6.631], [5.289, 3.486, 9.325], [0.671, 6.054, 5.76]], "N": [[1.009, 9.02, 0.29], [2.92, 7.594, 4.223], [9.75, 3.957, 10.397], [7.737, 4.229, 6.002], [4.91, 10.176, 9.368], [7.351, 9.558, 5.557], [0.003, 2.944, 2.325], [7.595, 1.342, 5.309], [3.013, 0.455, 0.018], [1.582, 5.061, 3.649], [1.667, 10.427, 4.805], [2.442, 6.777, 1.55], [9.368, 2.554, 7.731], [3.468, 1.493, 8.181], [9.879, 5.351, 7.613], [4.49, 5.572, 5.57], [7.598, 0.315, 8.306], [9.482, 9.469, 3.961], [4.567, 9.801, 4.142], [7.051, 8.43, 8.148], [9.175, 6.463, 4.717], [2.896, 6.912, 6.956], [1.331, 2.043, 6.523], [2.079, 9.613, 8.42], [5.266, 10.441, 6.901], [2.38, 9.425, 2.31], [5.202, 5.867, 8.172], [2.03, 4.005, 1.022], [7.722, 9.324, 10.657], [5.195, 9.912, 1.304], [3.822, 1.487, 5.416], [0.667, 7.63, 8.498], [6.087, 7.42, 10.339], [3.059, 4.064, 7.748], [0.977, 2.671, 9.274], [9.258, 1.319, 10.549], [5.538, 3.321, 4.375], [1.164, 5.558, 9.903], [6.738, 5.751, 3.774], [8.92, 6.664, 9.814], [9.83, 0.206, 6.27], [2.486, 2.469, 3.642], [7.563, 4.32, 8.948]], "O": [[9.887, 9.878, 9.078], [0.364, 8.284, 5.737], [0.324, 7.671, 2.811], [4.068, 5.438, 10.53], [4.205, 5.378, 2.963], [5.186, 8.026, 5.862], [8.608, 7.211, 2.284], [8.459, 3.9, 3.447], [7.411, 5.289, 1.002], [8.996, 1.302, 2.809], [6.215, 7.714, 2.139], [6.974, 10.422, 3.034], [3.438, 7.604, 9.45], [10.073, 2.668, 5.031], [4.819, 1.384, 2.757], [5.519, 1.797, 0.117], [5.784, 2.486, 6.962], [0.7, 0.665, 1.487]], "Si": [[4.759, 0.405, 0.166], [0.61, 9.121, 9.311], [1.881, 10.375, 0.999], [2.845, 9.359, 3.917], [8.567, 10.57, 9.76], [1.414, 8.112, 1.684], [8.065, 10.481, 4.199], [6.251, 8.692, 0.82], [3.257, 10.669, 9.032], [8.637, 4.165, 7.598], [4.774, 6.659, 9.593], [1.564, 3.641, 2.682], [9.89, 2.511, 9.396], [7.195, 6.418, 2.221], [5.242, 4.987, 4.149], [2.155, 2.664, 7.943], [6.716, 2.81, 5.588], [10.047, 1.522, 1.475], [9.528, 2.723, 3.528], [0.828, 3.977, 10.431], [8.355, 5.039, 10.296], [2.74, 6.166, 3.133], [10.473, 6.244, 8.972], [2.363, 7.89, 8.244], [2.49, 5.573, 0.376], [5.375, 10.54, 2.84], [3.839, 7.152, 5.563], [9.523, 7.732, 3.527], [10.313, 1.866, 6.452], [2.149, 1.432, 5.094], [8.181, 5.108, 4.489], [5.6, 9.571, 5.505], [7.639, 7.857, 9.639], [4.574, 1.319, 6.878], [4.199, 2.286, 3.96], [3.884, 5.379, 7.22], [6.191, 9.924, 8.293], [8.086, 0.215, 6.617], [0.052, 9.749, 5.219]]}}, "structure_relaxed_by_dft": {"cubic_cell_side_angstrom": 10.664, "positions_angstrom": {"La": [[7.098, 6.801, 6.618], [5.303, 3.476, 9.334], [0.692, 6.043, 5.753]], "N": [[1.02, 9.02, 0.278], [2.927, 7.59, 4.207], [9.749, 3.939, 10.397], [7.733, 4.235, 6.008], [4.913, 10.176, 9.358], [7.347, 9.563, 5.523], [10.646, 2.931, 2.347], [7.599, 1.347, 5.301], [3.016, 0.463, 0.017], [1.578, 5.055, 3.651], [1.666, 10.433, 4.795], [2.443, 6.781, 1.545], [9.365, 2.556, 7.735], [3.483, 1.51, 8.181], [9.865, 5.356, 7.595], [4.494, 5.573, 5.569], [7.601, 0.297, 8.292], [9.487, 9.461, 3.953], [4.561, 9.808, 4.139], [7.051, 8.412, 8.141], [9.196, 6.439, 4.689], [2.901, 6.91, 6.951], [1.337, 2.033, 6.53], [2.086, 9.612, 8.409], [5.261, 10.439, 6.892], [2.374, 9.429, 2.307], [5.202, 5.851, 8.179], [2.005, 4.017, 1.028], [7.71, 9.309, 10.652], [5.173, 9.893, 1.301], [3.822, 1.504, 5.413], [0.656, 7.634, 8.483], [6.073, 7.41, 10.345], [3.03, 4.078, 7.74], [0.979, 2.655, 9.271], [9.219, 1.322, 10.567], [5.539, 3.32, 4.368], [1.16, 5.556, 9.882], [6.738, 5.751, 3.782], [8.916, 6.649, 9.813], [9.831, 0.205, 6.262], [2.483, 2.472, 3.636], [7.564, 4.318, 8.953]], "O": [[9.896, 9.909, 9.082], [0.402, 8.278, 5.709], [0.33, 7.651, 2.795], [4.06, 5.416, 10.529], [4.196, 5.363, 2.96], [5.161, 8.045, 5.877], [8.585, 7.239, 2.285], [8.417, 3.858, 3.467], [7.416, 5.286, 1.016], [8.995, 1.259, 2.865], [6.18, 7.703, 2.153], [6.965, 10.411, 3.004], [3.431, 7.582, 9.437], [10.085, 2.682, 5.051], [4.807, 1.385, 2.745], [5.541, 1.787, 0.113], [5.79, 2.492, 6.959], [0.684, 0.671, 1.461]], "Si": [[4.762, 0.4, 0.167], [0.612, 9.124, 9.292], [1.879, 10.379, 0.997], [2.84, 9.365, 3.913], [8.549, 10.564, 9.759], [1.414, 8.114, 1.675], [8.081, 10.504, 4.15], [6.24, 8.681, 0.833], [3.268, 0.008, 9.02], [8.631, 4.165, 7.602], [4.769, 6.641, 9.598], [1.551, 3.634, 2.684], [9.879, 2.493, 9.4], [7.184, 6.421, 2.233], [5.243, 4.981, 4.145], [2.16, 2.664, 7.941], [6.721, 2.81, 5.576], [10.02, 1.521, 1.486], [9.516, 2.708, 3.557], [0.831, 3.972, 10.415], [8.356, 5.029, 10.304], [2.733, 6.161, 3.125], [10.457, 6.248, 8.957], [2.356, 7.887, 8.234], [2.477, 5.578, 0.372], [5.365, 10.533, 2.829], [3.836, 7.152, 5.553], [9.525, 7.732, 3.524], [10.315, 1.856, 6.467], [2.153, 1.438, 5.091], [8.186, 5.098, 4.487], [5.608, 9.579, 5.49], [7.625, 7.839, 9.635], [4.579, 1.326, 6.872], [4.196, 2.293, 3.952], [3.883, 5.377, 7.224], [6.187, 9.908, 8.281], [8.084, 0.198, 6.598], [0.058, 9.746, 5.206]]}}, "run_times": ["melt and quench on the learned potential PET-MAD-S 1.6 (with VASP's single points, to correct its pressure), 6 runs (101 to 103 atoms): 4,637 to 9,542 s each on 4 vCPUs (AMD EPYC, Intel Xeon).", "r²SCAN+rVV10 relaxation in VASP, 6 runs (101 to 103 atoms): 264 to 541 s each on 16 vCPUs (AMD EPYC, Intel Xeon).", "r²SCAN response to a field in VASP, 4 runs (101 to 103 atoms): 661 to 1,997 s each on 16 vCPUs (AMD EPYC, Intel Xeon).", "r²SCAN+rVV10 force constants in VASP, 4 runs (101 to 103 atoms): 553 to 935 s each on 16 vCPUs (AMD EPYC, Intel Xeon).", "r²SCAN+rVV10 elastic constants in VASP, 6 runs (101 to 103 atoms): 620 to 1,241 s each on 16 vCPUs (AMD EPYC, Intel Xeon).", "HSE06 levels in VASP, 4 runs (101 to 103 atoms): 150 to 239 s each on 16 vCPUs (AMD EPYC, Intel Xeon).", "r²SCAN optical spectrum in VASP, 4 runs (101 to 103 atoms): 403 to 832 s each on 16 vCPUs (AMD EPYC, Intel Xeon)."]}